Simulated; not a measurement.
{"formula": "LiPbSb", "space_group": "P4/nmm", "property": "orbital make-up of the electronic states", "method": {"name": "r²SCAN+rVV10, with Löwdin's projections of the states", "program": "our DFT code", "known_error": "In our tests on 61 crystals, our DFT code and VASP agreed within 0.05 eV on a centre and 1 point on a share nine times in ten, but another choice of orbitals often changes a share by 10 to 60% of itself, and typically moves a centre by 0.1 eV, or by 0.3 for an early metal's d and 0.7 for a metal's p."}, "notes": ["Our DFT code projects the states on free atoms' orbitals, made orthogonal by Löwdin's method, and our own script averages over energy, so counts and shares are approximate.", "A shell's centre is the mean energy of the middle 80% of its filled states, over all its element's atoms, and its marks are the means around their 10% and 90% points. Its count includes its share of the bonds, so a formally empty shell has one too.", "Energies are from the valence-band top, and states are counted down to −17 eV. A shell may have gaps between its marks, so its centre is a mean and needn't be a level. Weight in a distant band can pull a mark far out, and the centre too.", "The shares of the highest filled and the lowest empty state are means over any states that are degenerate with them. Those within 0.3 eV can differ, since a flatter band nearby can outweigh that state.", "The rest of the states lies in shells that aren't named, such as most elements' outer s, or in no orbital, as between the atoms. Most metals' empty p shells aren't projected on, so their neighbours' counts and shares take in part of that weight.", "These states are calculated without spin–orbit coupling, which would split Pb 6p and Sb 5p, and could mix or swap the make-up of the band edges.", "The remaining notes are on the crystal's structure and ground state.", "Without spin–orbit coupling, the gap in r²SCAN+rVV10 of a compound of Pb, Bi or Po can be far wider than the real one, as it is in PbTe and Bi₂Te₃.", "With spin–orbit coupling a gap in r²SCAN+rVV10 is usually too narrow, so it needn't be nearer the real one than the gap without."], "values": {"filled_shells": {"Pb 6s": {"electrons_per_atom": 1.9, "centre_eV": -8.11, "lower_mark_eV": -10.5, "upper_mark_eV": -2.6}, "Pb 6p": {"electrons_per_atom": 2.1, "centre_eV": null, "lower_mark_eV": null, "upper_mark_eV": -1.1}, "Sb 5s": {"electrons_per_atom": 1.7, "centre_eV": -8.93, "lower_mark_eV": -10.6, "upper_mark_eV": -5.8}, "Sb 5p": {"electrons_per_atom": 3.9, "centre_eV": -2.15, "lower_mark_eV": -5.2, "upper_mark_eV": -0.6}}, "shares_within_0.3_eV_of_the_valence_band_top_percent": {"Sb 5p": 77, "Pb 6s": 12, "Pb 6p": 7, "Sb 5s": 1, "the rest": 4}, "shares_within_0.3_eV_of_the_conduction_band_bottom_percent": {"Pb 6p": 67, "Sb 5p": 11, "Sb 5s": 9, "Pb 6s": 2, "the rest": 10}, "shares_of_the_highest_filled_state_percent": {"Sb 5p": 77, "Pb 6s": 17, "Pb 6p": 2, "the rest": 4}, "shares_of_the_lowest_empty_state_percent": {"Pb 6p": 71, "Sb 5s": 8, "Sb 5p": 7, "Pb 6s": 2, "the rest": 11}}, "structure": {"origin_choice": 2, "cell": {"a": 4.684, "c": 6.969}, "sites": [["Li", "2a", 0.75, 0.25, 0], ["Pb", "2c", 0.25, 0.25, 0.3248], ["Sb", "2c", 0.25, 0.25, 0.76]], "relaxed_in": "r²SCAN+rVV10", "starting_structure": "a calculated one from the Open Quantum Materials Database"}, "ground_state": {"method": "r²SCAN+rVV10", "program": "our DFT code", "energy_above_hull_meV_per_atom": 0, "magnetic_order": "none"}, "notes_on_the_results": {"notes": ["Part of Pb 6p lies far down, among the s bands, which pull its lower mark down to −8.3 eV, and can pull its centre too, which comes out at −3.05 eV, so neither is given as a value."]}, "run_times": {"this_property": ["Our DFT code, r²SCAN+rVV10 single point with density of states (6 atoms, 180 k-points, 1,152-point k-mesh for the density of states): 16 s on 16 vCPUs (Intel Xeon)."]}}